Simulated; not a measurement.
{"material": "amorphous Zr₇₃Hf₁₉Si₈ oxide", "nominal_atomic_percent": {"Hf": 6.33, "O": 66.67, "Si": 2.67, "Zr": 24.33}, "how_its_cells_were_made": "The learned potential PET-MAD-S 1.6 cooled 6 melts of about 100 atoms (starting temperature 3400 to 4100 K) at 76 to 260 K/ps, with its pressure corrected to DFT's, to 45% of their starting temperature, and then to 300 K in a few ps. VASP, in r²SCAN+rVV10 without spin, then relaxed each glass's atoms and volume at 0 K. Springs kept the hot anions from pairing. So fast a quench leaves more disorder than a real glass has, and the composition may really crystallise or unmix.", "cell": "Number 1 of 6. One cell's values scatter about the glass's.", "atoms_in_the_cell": {"Hf": 6, "O": 66, "Si": 3, "Zr": 24}, "structure": {"method": "A learned potential's quench, last relaxed in r²SCAN+rVV10 by our DFT code.", "cubic_cell_side_angstrom": 10.636, "positions_angstrom": {"Hf": [[1.4, 0.37, 4.58], [7.16, 4.45, 2.04], [0.85, 0.31, 8.47], [5.19, 7.81, 1.57], [8.08, 9.81, 1.31], [4.15, 0.2, 6.6]], "O": [[9.81, 5.0, 4.19], [1.8, 7.24, 8.07], [1.46, 9.3, 9.64], [10.56, 9.23, 7.64], [7.68, 8.85, 8.25], [2.3, 9.38, 5.63], [6.13, 0.01, 7.26], [4.85, 9.29, 5.31], [4.85, 6.89, 3.51], [5.31, 3.43, 1.38], [1.47, 0.85, 10.6], [4.37, 8.95, 7.78], [0.43, 5.72, 9.74], [0.52, 4.09, 6.09], [10.3, 6.53, 7.28], [0.51, 3.0, 2.76], [0.7, 1.01, 6.44], [7.27, 0.54, 10.55], [9.55, 8.67, 2.18], [3.97, 6.41, 9.53], [9.69, 1.26, 8.61], [5.01, 3.9, 9.32], [0.95, 7.75, 0.7], [7.31, 9.2, 5.21], [10.24, 3.26, 0.2], [7.31, 6.54, 6.09], [2.02, 8.01, 3.08], [5.86, 5.96, 1.12], [2.81, 0.54, 8.08], [1.87, 6.51, 5.22], [3.1, 4.02, 3.99], [8.38, 2.94, 2.6], [9.52, 9.55, 10.3], [8.84, 5.58, 1.36], [4.68, 6.79, 6.16], [4.54, 2.13, 7.15], [7.45, 3.82, 0.04], [3.04, 4.52, 7.67], [3.01, 2.09, 2.05], [6.84, 8.36, 0.09], [9.64, 7.31, 4.97], [1.24, 2.76, 8.37], [0.81, 5.84, 2.49], [9.57, 4.23, 8.09], [5.8, 1.38, 4.85], [3.27, 1.11, 4.81], [5.93, 3.96, 3.73], [4.28, 1.39, 10.24], [2.6, 3.79, 10.49], [8.73, 6.83, 9.55], [4.22, 9.32, 2.85], [6.7, 8.78, 2.45], [7.5, 6.01, 3.46], [3.22, 6.43, 1.4], [8.39, 0.98, 6.46], [5.29, 0.92, 2.25], [6.99, 2.13, 8.5], [8.28, 3.51, 6.0], [6.27, 6.85, 8.5], [5.77, 4.31, 6.43], [1.72, 10.55, 2.5], [7.85, 0.19, 3.16], [4.02, 9.03, 0.31], [10.62, 9.56, 4.75], [9.86, 0.84, 1.68], [10.05, 1.45, 4.27]], "Si": [[7.36, 7.67, 9.37], [1.78, 6.99, 1.87], [9.73, 2.1, 2.77]], "Zr": [[4.23, 4.93, 0.37], [9.94, 2.5, 6.89], [4.83, 5.44, 7.8], [1.25, 4.71, 4.25], [6.2, 8.4, 6.75], [0.02, 7.72, 9.23], [1.31, 2.65, 0.87], [9.21, 4.7, 10.11], [5.9, 10.19, 3.75], [9.39, 6.67, 2.97], [4.4, 2.57, 3.49], [5.95, 5.68, 4.77], [6.13, 2.27, 10.41], [7.91, 0.28, 8.57], [8.84, 10.41, 4.86], [3.24, 8.26, 9.19], [3.27, 2.57, 8.69], [0.58, 8.02, 6.05], [6.56, 2.37, 6.48], [1.09, 4.99, 7.98], [3.61, 0.25, 1.37], [9.05, 5.49, 6.02], [0.49, 9.83, 1.03], [3.42, 7.91, 4.54]]}}, "density": {"method": "The volume that VASP's r²SCAN+rVV10 gave after the learned potential's quench.", "known_error": "It was 4% from the measured density (root mean square) in 45 oxide glasses and dense films.", "g_per_cm3": 6.07}, "thermal_conductivity": {"method": "Calculated by the harmonic theory of Allen and Feldman, in r²SCAN+rVV10 without spin, by our plane-wave PAW DFT code. That relaxed the cell's atoms again at its volume, to 0.003 eV/Å, and found its force constants by perturbation theory, at 500 eV and Γ. They were interpolated to 4×4×4 wavevectors, with the long-ranged forces of the Born charges. A mode's diffusivity sums its couplings to the others by the heat flux, and we gave that sum's delta function a Gaussian's standard deviation of 1.2 meV, which is four spacings of the lower half of the modes. The modes have Bose–Einstein statistics, and the structure is frozen at every temperature. Anharmonicity, the long free paths of sound waves, any electrons' heat and a film's interfaces are left out.", "known_error": "It usually reads low, and it failed its check on films. For about 55 bulk oxide glasses at room temperature, it gave a median 0.8 of the measured value, and 0.65 to 1.1 for eight in ten. About a quarter of those were measured as diffusivities, which we multiplied by our own heat capacities. For 19 oxide and nitride films the median was 0.8 too, but that range was 0.5 to 1.6, and it predicted the changes between one laboratory's films no better than assuming none. In–Zn and In–Ga–Zn oxides read 0.45 to 0.75, and no oxide of Hf or Zr could be checked. Other temperatures are nearly unchecked, and the cold values can be much lower still, as Si₃N₄'s was at 100 K.", "at_300_k_w_per_m_k": 0.99, "along_x_y_and_z_at_300_k_w_per_m_k": [1.02, 1.0, 0.951], "by_temperature_w_per_m_k": {"100 K": 0.469, "150 K": 0.671, "200 K": 0.817, "250 K": 0.919, "300 K": 0.99, "400 K": 1.08, "500 K": 1.13, "600 K": 1.16}}, "dielectric_response": {"method": "Perturbation theory in r²SCAN+rVV10 by our DFT code, on a shifted 2×2×2 mesh, with the ions' part from the harmonic modes at Γ. One soft mode can dominate that part in a cell.", "known_error": "These weren't themselves checked against measurements. In 356 oxide cells both constants were a median 2% above those of a method in VASP, whose static constant erred by about 25% against measured oxides. That one was 1.6 to 1.8 times too high for five of nine films with much La or Zr, and only 0.4 to 0.6 of the four highest measured constants, those of Nb₂O₅, SrTa₂O₆, LaLuO₃ and a bismuth borate.", "electronic_dielectric_constant": 4.54, "static_dielectric_constant": 21.8, "mean_born_charges_e": {"Hf": 5.1, "O": -2.52, "Si": 3.73, "Zr": 5.18}}, "notes_on_the_results": {"remarks": ["1 of the 6 melts showed Bragg peaks at first, and ended amorphous only when cooled again, faster."]}, "run_times": ["r²SCAN+rVV10 relaxation, perturbation theory with a field and Allen–Feldman sums in our DFT code (99 atoms): 519 s on 16 vCPUs (AMD EPYC)."]}